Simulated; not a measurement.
{"material": "amorphous Sn₃₉In₂₄Ga₂₁Zn₁₆ oxide", "nominal_atomic_percent": {"Ga": 8.03, "In": 9.18, "O": 61.76, "Sn": 14.91, "Zn": 6.12}, "how_its_cells_were_made": "The learned potential PET-MAD-S 1.6 cooled 6 melts of about 101 atoms (starting temperature 3300 to 3900 K) at 72 to 85 K/ps, with its pressure corrected to DFT's, to 45% of their starting temperature, and then to 300 K in a few ps. VASP, in r²SCAN+rVV10 without spin, then relaxed each glass's atoms and volume at 0 K. Springs kept the hot anions from pairing. So fast a quench leaves more disorder than a real glass has, and the composition may really crystallise or unmix.", "cell": "Number 5 of 6. One cell's values scatter about the glass's.", "atoms_in_the_cell": {"Ga": 7, "In": 9, "O": 61, "Sn": 15, "Zn": 7}, "structure": {"method": "A learned potential's quench, last relaxed in r²SCAN+rVV10 by our DFT code.", "cubic_cell_side_angstrom": 10.746, "positions_angstrom": {"Ga": [[6.77, 1.44, 3.72], [1.58, 0.95, 5.8], [8.51, 5.09, 3.81], [5.72, 7.41, 4.44], [3.69, 9.99, 10.57], [9.32, 2.84, 2.08], [4.88, 5.98, 7.33]], "In": [[5.47, 7.24, 10.48], [6.65, 1.27, 10.51], [8.33, 8.92, 9.01], [0.88, 5.15, 0.91], [1.11, 6.33, 4.2], [2.91, 8.94, 6.02], [2.38, 3.83, 6.85], [3.25, 9.47, 2.9], [9.99, 3.18, 5.77]], "O": [[0.55, 1.74, 4.46], [1.0, 10.44, 7.0], [1.9, 7.84, 2.67], [8.65, 7.77, 6.42], [10.23, 9.11, 10.34], [10.0, 4.99, 10.3], [8.27, 0.57, 4.29], [3.64, 3.17, 8.45], [2.66, 10.6, 4.6], [6.4, 5.1, 7.85], [6.38, 8.28, 8.91], [2.17, 5.2, 2.73], [4.54, 5.2, 1.03], [5.92, 1.31, 8.5], [3.61, 7.38, 7.27], [4.14, 5.83, 9.21], [5.94, 2.16, 5.34], [6.81, 5.58, 10.58], [1.72, 6.83, 0.01], [7.94, 5.35, 2.1], [8.75, 6.85, 9.04], [5.38, 10.4, 0.39], [4.18, 8.4, 4.44], [8.92, 3.27, 3.91], [7.23, 5.05, 5.13], [4.12, 4.81, 6.11], [1.6, 5.19, 8.28], [1.13, 4.29, 5.12], [8.32, 0.25, 9.71], [2.19, 10.0, 1.02], [4.79, 8.16, 1.77], [10.34, 1.32, 1.72], [2.39, 1.73, 2.17], [3.69, 8.36, 9.86], [0.7, 2.36, 7.15], [5.43, 0.14, 3.25], [7.51, 8.17, 0.71], [5.35, 2.88, 0.14], [0.13, 3.8, 2.26], [7.96, 2.86, 0.85], [7.67, 0.23, 1.61], [9.24, 9.95, 7.43], [9.98, 9.36, 4.75], [5.2, 5.84, 3.61], [10.21, 9.52, 2.18], [6.26, 3.16, 3.02], [6.56, 10.26, 6.35], [3.16, 1.81, 6.32], [1.35, 7.68, 5.65], [3.67, 3.05, 4.04], [9.48, 4.99, 6.97], [10.18, 6.88, 1.49], [0.59, 7.64, 8.31], [3.91, 10.09, 7.48], [0.1, 1.07, 9.93], [6.0, 7.25, 6.25], [3.05, 0.83, 9.84], [2.05, 3.54, 0.05], [8.85, 1.93, 7.04], [7.2, 8.46, 3.74], [9.77, 6.34, 4.15]], "Sn": [[8.57, 6.38, 0.36], [6.4, 9.45, 1.98], [7.72, 6.1, 6.85], [3.89, 4.07, 10.2], [9.43, 10.66, 0.61], [10.44, 5.82, 8.51], [1.6, 1.55, 0.42], [2.46, 7.07, 8.87], [5.34, 4.08, 4.66], [4.01, 1.24, 8.07], [10.27, 0.85, 8.01], [6.42, 4.2, 1.29], [0.78, 8.37, 1.02], [8.14, 9.57, 5.48], [1.78, 3.22, 3.39]], "Zn": [[10.2, 0.26, 3.62], [10.66, 8.59, 6.6], [9.42, 8.04, 3.28], [4.18, 1.21, 4.57], [3.73, 6.38, 2.4], [5.52, 9.01, 7.42], [7.0, 1.4, 6.89]]}}, "density": {"method": "The volume that VASP's r²SCAN+rVV10 gave after the learned potential's quench.", "known_error": "It was 4% from the measured density (root mean square) in 45 oxide glasses and dense films.", "g_per_cm3": 6.34}, "thermal_conductivity": {"method": "Calculated by the harmonic theory of Allen and Feldman, in r²SCAN+rVV10 without spin, by our plane-wave PAW DFT code. That relaxed the cell's atoms again at its volume, to 0.003 eV/Å, and found its force constants by perturbation theory, at 500 eV and Γ. They were interpolated to 4×4×4 wavevectors, with the long-ranged forces of the Born charges. A mode's diffusivity sums its couplings to the others by the heat flux, and we gave that sum's delta function a Gaussian's standard deviation of 1 meV, which is four spacings of the lower half of the modes. The modes have Bose–Einstein statistics, and the structure is frozen at every temperature. Anharmonicity, the long free paths of sound waves, any electrons' heat and a film's interfaces are left out.", "known_error": "It usually reads low, and it failed its check on films. For about 55 bulk oxide glasses at room temperature, it gave a median 0.8 of the measured value, and 0.65 to 1.1 for eight in ten. About a quarter of those were measured as diffusivities, which we multiplied by our own heat capacities. For 19 oxide and nitride films the median was 0.8 too, but that range was 0.5 to 1.6, and it predicted the changes between one laboratory's films no better than assuming none. In–Zn and In–Ga–Zn oxides read 0.45 to 0.75, and no oxide of Hf or Zr could be checked. Other temperatures are nearly unchecked, and the cold values can be much lower still, as Si₃N₄'s was at 100 K.", "at_300_k_w_per_m_k": 0.849, "along_x_y_and_z_at_300_k_w_per_m_k": [0.885, 0.841, 0.82], "by_temperature_w_per_m_k": {"100 K": 0.473, "150 K": 0.625, "200 K": 0.728, "250 K": 0.799, "300 K": 0.849, "400 K": 0.909, "500 K": 0.942, "600 K": 0.962}}, "dielectric_response": {"method": "Perturbation theory in r²SCAN+rVV10 by our DFT code, on a shifted 2×2×2 mesh, with the ions' part from the harmonic modes at Γ. One soft mode can dominate that part in a cell.", "known_error": "These weren't themselves checked against measurements. In 356 oxide cells both constants were a median 2% above those of a method in VASP, whose static constant erred by about 25% against measured oxides. That one was 1.6 to 1.8 times too high for five of nine films with much La or Zr, and only 0.4 to 0.6 of the four highest measured constants, those of Nb₂O₅, SrTa₂O₆, LaLuO₃ and a bismuth borate.", "electronic_dielectric_constant": 4.24, "static_dielectric_constant": 16.7, "mean_born_charges_e": {"Ga": 2.93, "In": 3.38, "O": -2.08, "Sn": 4.01, "Zn": 2.26}}, "run_times": ["r²SCAN+rVV10 relaxation, perturbation theory with a field and Allen–Feldman sums in our DFT code (99 atoms): 692 s on 16 vCPUs (AMD EPYC)."]}